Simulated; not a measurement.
{"formula": "Ir3Se8", "space_group": "R-3", "property": "surface energy and work function", "of": {"face": "(1 1 -2 0)", "termination": "half a plane of IrSe2, with Se at 1.01 Å beneath it as cut"}, "method": {"name": "r²SCAN on a slab", "program": "dft", "known_error": "In our r²SCAN tests, work functions were 0.2 eV too low on average and up to 0.7 (37 faces of 16 crystals), and five elements' mean surface energies within 21% of measurement; compounds' are untested."}, "notes": ["The surface stress is rough: in our test on one face of a metal, it went from 0.8 to 1.9 N/m with the mesh and the thickness.", "The cut leaves half of one plane on each side, and a face that ends in a whole plane can have very different values.", "The cut breaks 7.8 Ir–Se (2.49 to 2.51 Å) and 2.0 Se–Se (2.46 Å) bonds per nm², for the two new faces together.", "The slab is bare and stoichiometric. A learned potential (PET-OMat) chose its cut and starting positions, from which r²SCAN relaxed it. A reconstruction may have been missed, and no other thickness was tried.", "The values leave out spin–orbit coupling."], "structure": {"cell": {"a": 8.519, "c": 10.394}, "sites": [["Ir", "9d", 0.5, 0, 0.5], ["Se", "6c", 0, 0, 0.1264], ["Se", "18f", 0.0101, 0.2571, 0.3733]], "relaxed_in": "r²SCAN", "starting_structure": "a calculated one from the Materials Project", "slab": {"atoms": 66, "thickness_A": 12.8, "surface_cell": {"a": 6.02, "b": 16.99, "gamma": 90.2}}}, "values": {"surface_energy_J_per_m2": 0.77, "work_function_eV": 5.22, "tensile_surface_stress_averaged_over_directions_N_per_m": 0.6, "outer_atoms_move_out_from_slab_middle_A": {"Se": -0.08, "Ir": -0.48}}, "ground_state": {"method": "r²SCAN", "program": "dft", "energy_above_hull_meV_per_atom": 0, "magnetic_order": "none"}, "notes_on_the_results": {"notes": ["Relaxing forms new Se–Se bonds of 2.62 Å in place of severed ones.", "Another cut of this face gives 0.81 J/m², as the mean of its two sides."]}, "run_times": {"this_property": ["The learned potential PET-OMat, first guess at the structure, which DFT may not use (11 atoms): 9 s on 4 vCPUs (Intel Xeon).", "The learned potential PET-OMat, screening and relaxations of candidate slabs, 4 runs (at most 112 atoms): from 49 s (1 face) to 5.8 min (12 faces) on 16 vCPUs (AMD EPYC), summing to 9.8 min.", "r²SCAN relaxation in a fixed cell, 5 runs (cell with vacuum): from 60 s (22 atoms, 36 k-points, 6 steps) to 6.5 min (66 atoms, 18 k-points, 13 steps) on 16 vCPUs, summing to 14 min.", "r²SCAN single point, 10 runs: from 23 s (11 atoms, 891 k-points) to 4.8 min (33 atoms, 63 k-points, cell with vacuum) on 16 vCPUs, summing to 18 min.", "Together these used 11 vCPU-hours.", "These runs were for 5 cuts of its faces together."]}}